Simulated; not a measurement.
{"formula": "Ca3VN3", "space_group": "Cmcm", "property": "doping limits", "method": {"name": "r²SCAN supercells of the charged native defects, at one k-point, corrected for their size, and set against HSE06's band edges", "program": "VASP 6.6.1, with our DFT code for the band edges and the permittivity, and pydefect 0.10.1 for the correction", "known_error": "Where two crystals' limits differed by 0.75 eV or more, the one with the lower value had reached the higher measured carrier density in 26 of 26 p-type pairs, mostly against three oxides, and 36 of 47 n-type ones, and in wide gaps the limits can be too hopeful by 0.7 eV or more."}, "notes": ["The limits are from vacancies of Ca, V and N; interstitial Ca, V and N; the antisites Ca on V, Ca on N, V on Ca, V on N, N on Ca and N on V. Net charges are in brackets, with any spin. The elements' usual charges are no guide here, so each is taken with its electrons paired at growing charges of both signs, up to one that is too great for it, and beyond 4 only as far as its ions' full charges lead. One that involves only Ca keeps its usual charge, though. Unpaired electrons are tried where one of those states has a level for them. A listed state needn't be the defect's stable one anywhere in the gap, and at a high charge may include carriers that the host traps beside it. A defect that rebuilds its bonds in a way that wasn't calculated may cost less, which would make a limit too hopeful. The supercell has 56 atoms, and its images lie 9.9 Å apart. There, at one mean-value k-point, away from Γ, VASP relaxed 204 defect structures with PBEsol, and then, with r²SCAN, each defect's best at each charge that it held. A relaxation stops, often at its first step in the second functional, once it is predicted to gain under 4 meV more in the first or 8 meV in the second, and that gain is counted. One that runs out of steps may have up to 50 meV left. The size correction (after Kumagai and Oba) uses a static permittivity of 14 to 20 by axis.", "A limit is the Fermi level at which the first of these native defects costs nothing, and says nothing of whether a dopant dissolves or is shallow."], "structure": {"cell": {"a": 8.49, "b": 10.329, "c": 5.053}, "sites": [["Ca", "4c", 0, 0.1083, 0.25], ["Ca", "8g", 0.2138, 0.3848, 0.25], ["V", "4c", 0, 0.6973, 0.25], ["N", "4c", 0, 0.8728, 0.25], ["N", "8g", 0.1928, 0.6241, 0.25]], "relaxed_in": "r²SCAN", "starting_structure": "a measured one from the Crystallography Open Database"}, "values": {"host_band_gap_eV": 1.88, "p_type_limit_above_valence_band_eV": -0.15, "n_type_limit_below_conduction_band_eV": -0.54, "growth_for_these_limits": "the best for each doping"}, "ground_state": {"method": "r²SCAN", "program": "our DFT code", "energy_above_hull_meV_per_atom": 0, "magnetic_order": "none"}, "notes_on_the_results": {"notes": ["Aligned by the mean electrostatic potential, HSE06's valence-band top lies 0.51 eV below r²SCAN's, and its conduction-band bottom 0.31 eV above r²SCAN's, whose gap is 1.06 eV with the supercell's settings. The chemical potentials are bounded by the crystal's competing phases, calculated in our DFT code with r²SCAN at 0 K, and by N₂ at 1000 K and 1 bar, with free energies from CODATA and the NIST-JANAF tables. Any lower form of its own formula is ignored.", "p-type limit: −0.15 eV, counted from the valence-band top into the gap, and so inside the band. Only with the Fermi level there would the N vacancy (2+, spin 1/2) cost nothing. By HSE06's edges that is too near the edge to tell whether p-type doping is hindered. This is in the growth that favours p-type doping most, with chemical potentials, counted from the elements at 0 K, of −0.37 eV for Ca, −0.92 eV for V and −2.28 eV for N, in equilibrium with solid Ca₅VN₅ from the Materials Project and solid Ca₂VN₃ from the Materials Project.", "In that growth, with the Fermi level at the valence-band top, the formation energies, in the order in which the donors would pin it, are 0.29 eV for the N vacancy (2+, spin 1/2), 0.71 eV for the N vacancy (3+), 0.74 eV for V on Ca (3+), 0.93 eV for V on Ca (2+, spin 1/2), 0.60 eV for the N vacancy (+, spin 1), 1.89 eV for interstitial V (3+), 3.18 eV for interstitial V (5+), 1.39 eV for interstitial Ca (2+), 2.82 eV for interstitial V (4+, spin 1/2), 2.84 eV for V on N (4+, spin 1), 4.34 eV for V on N (6+), 1.49 eV for interstitial V (2+, spin 3/2), 2.56 eV for Ca on N (3+, spin 1), 3.20 eV for V on N (3+, spin 1/2), 3.05 eV for Ca on N (2+, spin 1/2), 1.56 eV for V on Ca (+, spin 1), 3.94 eV for V on N (2+, spin 1), 2.45 eV for interstitial V (+, spin 2), 2.66 eV for interstitial Ca (+, spin 1/2), 6.45 eV for N on V (2+), 3.91 eV for interstitial N (+), 4.38 eV for Ca on N (+), 6.24 eV for N on Ca (+) and 7.52 eV for N on V (+, spin 1/2). Where a defect costs more at a greater charge, by these energies it never takes that charge with the Fermi level in the gap. Around the N vacancy (2+, spin 1/2), its nearest V (at first 1.80 Å away) moves about 0.05 Å outwards.", "n-type limit: −0.54 eV, counted from the conduction-band bottom into the gap, and so inside the band. Only with the Fermi level there would the Ca vacancy (2−) cost nothing. This is in the growth that favours n-type doping most, with chemical potentials, counted from the elements at 0 K, of 0.00 eV for Ca, −0.92 eV for V and −2.64 eV for N, in equilibrium with elemental Ca and solid Ca₅VN₅ from the Materials Project.", "In that growth, with the Fermi level at the conduction-band bottom, the formation energies, in the order in which the acceptors would pin it, are 1.08 eV for the Ca vacancy (2−), 2.41 eV for Ca on V (3−), 0.90 eV for interstitial N (−), 2.76 eV for V on Ca (3−, spin 1), 2.76 eV for interstitial N (3−), 1.87 eV for Ca on V (2−, spin 1/2), 3.15 eV for N on Ca (3−), 3.33 eV for the V vacancy (3−), 2.85 eV for V on Ca (2−, spin 1/2), 3.02 eV for interstitial N (2−, spin 1/2), 6.75 eV for N on V (4−), 1.75 eV for the N vacancy (−), 2.04 eV for the Ca vacancy (−, spin 1/2), 6.34 eV for N on V (3−, spin 1/2), 8.82 eV for V on N (4−), 2.25 eV for V on Ca (−, spin 2), 2.55 eV for Ca on V (−), 8.86 eV for interstitial V (3−), 6.24 eV for V on N (2−), 6.42 eV for N on V (2−), 3.54 eV for N on Ca (−), 8.61 eV for interstitial V (2−, spin 1/2), 5.24 eV for interstitial V (−), 5.92 eV for V on N (−, spin 1/2), 6.95 eV for N on V (−, spin 1/2) and 7.63 eV for Ca on N (−). Where a defect costs more at a greater charge, by these energies it never takes that charge with the Fermi level in the gap. Around the Ca vacancy (2−), its 5 nearest N (at first 2.43 to 2.61 Å away) move about 0.15 Å outwards.", "The V vacancy (+), interstitial N (3+), interstitial N (2+), Ca on V (+), Ca on N (5+), Ca on N (4+), V on N (8+), V on N (5+), V on N (7+), N on Ca (3+), N on Ca (2+), N on V (4+), N on V (3+) and the V vacancy (−) are left out, since each doesn't hold that charge here, and takes electrons from the valence band or from distant atoms. The V vacancy (5−), the V vacancy (4−), the N vacancy (3−), the N vacancy (2−), Ca on N (3−), Ca on N (2−), V on N (3−), N on Ca (5−), N on Ca (2−), N on Ca (4−), N on V (6−) and N on V (5−) are left out, since each doesn't hold that charge here, and gives electrons to the conduction band or to distant atoms. Whether a defect holds a charge was tested only in PBEsol or r²SCAN, so a state that is left out might be held with the Fermi level between r²SCAN's band edge and HSE06's. Both limits lie beyond r²SCAN's own band edges, so such a state could pin the Fermi level sooner. A hole or an electron in a wide orbital that is made of a band's own states is taken to move with that band's edge from r²SCAN to HSE06. The formation energies above include that change, which is 0.62 eV for interstitial V (−), 0.62 eV for Ca on N (−) and 0.62 eV for V on N (4−).", "The remaining notes are on the crystal's structure and ground state.", "At its size, the gap in r²SCAN is typically 20 to 40% too narrow, by our tests, and can be under half the real one."]}, "run_times": {"this_property": ["Our DFT code, r²SCAN single point (14 atoms, 48 k-points): 7 s on 4 vCPUs (AMD EPYC).", "Our DFT code, HSE06 single point with band energies (14 atoms, 64 k-points, bands at 2 k-points): 77 s on 16 vCPUs (AMD EPYC).", "Our DFT code, r²SCAN single point with band energies (14 atoms, 90 k-points, bands at 4 k-points): 14 s on 4 vCPUs (AMD EPYC).", "Our DFT code, r²SCAN DFPT Γ-point phonons, permittivity and Born charges with their ground state (14 atoms, 90 k-points, 432-point k-mesh for the density and further k-points of its own for the field's response): 1.8 min on 16 vCPUs (AMD EPYC).", "pydefect, finite-size charge corrections, 275 runs: 1 to 4 s each on 4 vCPUs, summing to 10 min.", "Its runs, timed or not, include those on the perfect crystal, and any on an element, but not those behind its hull of competing phases."]}}